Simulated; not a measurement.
{"formula": "SrCO3", "space_group": "Pnma", "property": "point defect", "of": {"defect": "Li on Sr's site"}, "method": {"name": "HSE06 supercell at one k-point, with the atoms held where r²SCAN left them after a search in PBEsol, and corrected for its size", "program": "VASP 6.6.1, with our DFT code for the band gap and the permittivities, and pydefect 0.10.1 for the correction", "known_error": "Only two deep acceptors' levels were checked, which were 0.06 and 0.13 eV deeper than measured; it binds localised holes less deeply than our study in r²SCAN, by up to 2 eV in the widest gaps."}, "notes": ["Charges from +1 to −1 were calculated, in a supercell of 80 atoms whose images lie 10.3 Å apart. There, at one mean-value k-point, away from Γ, VASP relaxed ten defect structures with PBEsol, and then, with r²SCAN, the best at each charge that the defect held. A relaxation stops, often at its first step in the second functional, once it is predicted to gain under 4 meV more in the first or 8 meV in the second, and that gain is counted. One that runs out of steps may have up to 50 meV left. The size correction (after Kumagai and Oba) uses a static permittivity of 6.3 to 7.9 by axis.", "Only the nearest neighbours are listed, so longer bonds may be left out.", "The remaining notes are on the crystal's structure and ground state.", "The gap in r²SCAN is typically 20 to 30% too narrow, by our tests."], "caution": "Some of these results are doubtful; see the notes after them.", "values": {"host_band_gap_eV": 6.44, "stable_charges": [0, -1], "further_charges_may_be_stable": true, "transition_levels": [{"charges": "0/-1", "above_valence_band_eV": 0.78, "below_conduction_band_eV": 5.67}]}, "structure": {"cell": {"a": 5.987, "b": 5.114, "c": 8.434}, "sites": [["Sr", "4c", 0.2434, 0.25, 0.0837], ["C", "4c", 0.087, 0.25, 0.7416], ["O", "4c", 0.0963, 0.25, 0.5894], ["O", "8d", 0.0876, 0.0321, 0.8183]], "relaxed_in": "r²SCAN", "starting_structure": "a measured one from the Crystallography Open Database"}, "ground_state": {"method": "r²SCAN", "program": "our DFT code", "energy_above_hull_meV_per_atom": 0, "magnetic_order": "none"}, "notes_on_the_results": {"notes": ["VASP then ran HSE06 on two of the defect's structures and on the perfect cell, with the atoms held. Those are the states that were stable in r²SCAN or might become so, and the hybrid hasn't tested any other charge. The valence-band top is the perfect cell's highest level, moved by r²SCAN's step from its k-point to the true top, and the gap of 6.4 eV is HSE06's by our DFT code.", "As the Fermi level rises through the gap, the defect's charge goes from 0 to −1. (0/−1) lies 0.78 eV above the valence-band top and 5.67 eV below the conduction-band bottom. No positive state was found to be stable in the gap (but no starting structure put a second hole into the first one's distortion).", "Counting from the valence-band top, the study from r²SCAN's energies, in the same gap, has (0/−1) at 1.85 eV. That study's energy at a charge of 0 isn't plain r²SCAN's, whose self-interaction tends to spread a carrier. The trapped hole's energy is taken from its orbital, as calculated in the same structure without that carrier.", "At a charge of −1, it has 4 O at 2.08 to 2.18 Å and 2 C at 2.87 Å, where Sr had 9 O at 2.57 to 2.73 Å and 3 C at 3.05 Å (of which 1 C is now 4.03 Å away and 5 O are now 3.07 to 3.61 Å away), and lies 0.9 Å off the site. At a charge of 0, with one unpaired electron and 73% of the atoms' spin on two O, it has 4 O at 1.99 to 2.70 Å and 2 C at 2.63 to 2.79 Å, where Sr had 9 O at 2.57 to 2.73 Å and 3 C at 3.05 Å (of which 1 C is now 4.03 Å away and 5 O are now 2.78 to 3.77 Å away), and lies 1.0 Å off the site.", "With self-interaction taken out, the study in r²SCAN traps a hole 1.85 eV from the valence-band top, at a charge of 0. Methods can differ by half an eV or more on such a carrier, even on one structure.", "HSE06 often makes so wide a gap too narrow, by a few tenths of an eV or, in the widest, by over 2 eV, so levels may lie further from one edge or both than is given, and one just inside the true gap may be missed."]}, "run_times": {"this_property": ["Our DFT code, r²SCAN single point (20 atoms, 36 k-points): 4 s on 4 vCPUs (AMD EPYC).", "Our DFT code, HSE06 single point with band energies (20 atoms, 24 k-points, bands at 1 k-point): 35 s on 16 vCPUs (Intel Xeon).", "Our DFT code, r²SCAN single point with band energies (20 atoms, 90 k-points, bands at 4 k-points): 10 s on 4 vCPUs (AMD EPYC).", "Our DFT code, r²SCAN DFPT Γ-point phonons, permittivity and Born charges with their ground state (20 atoms, 36 k-points, further k-points of its own for the field's response): 32 s on 16 vCPUs (AMD EPYC).", "pydefect, finite-size charge corrections, 23 runs: 2 to 5 s each on 4 vCPUs, summing to 63 s.", "Its runs, timed or not, include those on the perfect crystal, and the semilocal search for the defect's structures."]}}